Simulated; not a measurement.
{"step": "cyclo[C(CH2CH3)CH2CH2CH2CH]* → cyclo[C(CH2CH3)CH2CH2CHCH]* + H*", "face": "CoSi₂(110)", "about": "Part of a network of reactions for the thermal atomic layer deposition of CoSi2 on itself. The slab was cut from the crystal at rev-vdW-DF2's lattice (a = 5.349 Å), and is 7.6 Å thick, with its lowest 60% of atoms held and Co and Si outermost. In rev-vdW-DF2 its surface energy is 16% above that of the lowest face that was tried, (111), at chemical potentials midway between those of the film's equilibria with its two neighbouring solids. In rev-vdW-DF2's tests of this slab with Cl, CO and an adatom, a finer k-mesh than the energies' moved an energy of adsorption by up to 0.03 eV (1.8%), a wider cell (where the site was the same) by 0.02 eV (1.3%), and more held layers by 0.03 eV (1.8%), where the percentages are of those energies' mean size.", "method": "Plane-wave PAW DFT in our DFT code. rev-vdW-DF2 made the structures and vibrations, from starts that learned potentials proposed, and r²SCAN+rVV10, optB88-vdW and RPBE are single points on those structures. optB88-vdW is close kin to rev-vdW-DF2, so their agreement shows little, and RPBE has no dispersion, so it binds large fragments too weakly. A star marks what is adsorbed. Each fragment is alone in its cell on a clean face, where a film that grows is crowded and rough. Energies are electronic, with no zero-point energy unless they say so. The slab is Co30Si60, with its lowest 54 atoms held, in a cell of 1.21 nm² by 25 Å, with a dipole correction. Its k-mesh is 2×2 shifted for structures and 3×3 shifted for energies, which are extrapolated from a Gaussian smearing of 0.2 eV. Each energy had a search for lower electronic states. rev-vdW-DF2's also tested for a magnet, and the other methods have spin only where it found one. Wavenumbers are with the slab held still, so by the reduced mass the stretch of a bond to one of its atoms is too low, by up to about half where that atom is much the lighter. Reactants and products are each at their lowest found, and apart, from runs that aren't among those timed here. Free molecules and solids were relaxed in rev-vdW-DF2 too, in cells and meshes of their own, and each method has one cutoff for them and the slab. Atoms count as bonded within 1.22 times the sum of their covalent radii plus 0.1 Å, and hollows of different stacking aren't told apart.", "search": "The learned potential PET-MAD began 18 scans and 40 guesses with the bonds half made, and refined the lowest, which it also tried at 24 other places. Another learned potential climbed from 32 copies of the lowest tops. DFT tried 4 of the lowest paths, and a lower one may exist. Moves between sites and conformers are taken to be faster than the step. One calculator jumped between all these structures, which is the likely cause of any warning on its trajectory's energy.", "known_errors": ["Against 15 barriers of small molecules on Ru, Rh, Ir and NiAl, derived from measurements (three are those of functionals that match molecular beams, one of them RPBE), the mean absolute error was 0.41 eV (46% of the mean size) in rev-vdW-DF2, 0.50 (55%) in r²SCAN+rVV10, 0.35 (39%) in optB88-vdW and 0.16 (18%) in RPBE. On average rev-vdW-DF2 put the 7 from the gas 0.56 eV (77%) too low, the 5 splittings on the surface 0.29 eV (31%) too low and the 3 recombinations 0.28 eV (22%) too high. In rev-vdW-DF2, 29 differences between them of over 0.2 eV (0.87 on average) were 58% off, and 86% had the right sign. So rev-vdW-DF2 missed our pass mark (0.2 eV and 25%, with differences under 50% off and 85% right in sign). RPBE met it. Trends between faces are barely tested. No measured case had a halogen, a precursor or a large ligand, or was on Mo or a silicide.", "A random 162 steps were searched again on PET-MAD alone, about three times as hard and from another seed. In rev-vdW-DF2 its top was over 0.1 eV lower (about 14% of a typical barrier) in 24, and that much higher in 11. Only 10 of the lower ones were converged saddles that lead to the products, and those were at most 0.5 eV lower.", "As a test of the program alone, VASP made r²SCAN+rVV10 single points on the same structures for 1099 steps of smaller fragments without spin. Its barriers differed from our DFT code's by a mean 0.004 eV (0.6% of their mean size), and by at most 0.03."], "outcome": "The top is a saddle that was converged on DFT's forces, with a negative curvature along its mode. DFT relaxations from its two sides gave the structures before and after it. Those could stop at 0.05 eV/Å, so either may be a shelf and no true minimum.", "top_above_the_reactants_eV": {"rev-vdW-DF2": 0.76, "r²SCAN+rVV10": 0.71, "optB88-vdW": 0.91, "RPBE": 0.83, "range": "0.20 eV, 25% of their mean size (0.20 eV without RPBE)"}, "top_above_the_free_molecule_eV": {"rev-vdW-DF2": -0.44, "r²SCAN+rVV10": -0.65, "optB88-vdW": -0.4, "RPBE": 1.09, "range": "1.74 eV, 270% of their mean size (0.25 eV without RPBE)", "signs": "differ, but only by RPBE's"}, "reaction_energy_eV": {"rev-vdW-DF2": 0.36, "r²SCAN+rVV10": 0.28, "optB88-vdW": 0.47, "RPBE": 0.34, "range": "0.19 eV, 52% of their mean size (0.19 eV without RPBE)", "signs": "agree"}, "rates": {"about": "By transition-state theory, at kT/h over the highest in free energy of the top and the two sides, with no tunnelling, diffusion or count of equivalent paths. Where two fragments meet, a constant is per site, and is to be multiplied by both coverages. The adsorbate's atoms vibrate harmonically on a rigid slab, with imaginary modes and those under 50 cm⁻¹ raised to that, which understates the entropy of what is loosely bound.", "°C": [200, 300, 400], "forward": {"rev-vdW-DF2_zero_point_change_to_the_top_eV": -0.16, "rev-vdW-DF2_prefactor_over_the_top_at_300_°C_per_s": "5.6e+12", "log10_rate_constant_per_s": {"rev-vdW-DF2": [6.3, 7.5, 8.3], "r²SCAN+rVV10": [6.7, 7.9, 8.6], "optB88-vdW": [4.6, 6.1, 7.2], "RPBE": [5.5, 6.8, 7.8], "range": [2.1, 1.8, 1.4], "range_without_RPBE": [2.1, 1.8, 1.4]}}, "backward": {"rev-vdW-DF2_zero_point_change_to_the_top_eV": -0.02, "rev-vdW-DF2_prefactor_over_the_top_at_300_°C_per_s": "4.9e+12", "log10_rate_constant_per_s": {"rev-vdW-DF2": [8.6, 9.4, 9.9], "r²SCAN+rVV10": [8.2, 9.0, 9.6], "optB88-vdW": [8.2, 9.0, 9.6], "RPBE": [7.6, 8.5, 9.2], "range": [1.0, 0.9, 0.7], "range_without_RPBE": [0.4, 0.4, 0.3]}}, "from_the_gas": {"about": "Of an ideal gas that is trapped at every collision, and then either leaves or takes this step, on 15 sites a nm².", "collisions_per_site_and_s_at_10_Pa": [8200.0, 7500.0, 6900.0], "log10_chance_per_collision": {"rev-vdW-DF2": [-0.4, -1.0, -1.6], "r²SCAN+rVV10": [0.0, -0.1, -0.3], "optB88-vdW": [-0.7, -1.4, -1.9], "RPBE": [-16.4, -14.4, -13.0], "range": [16.4, 14.3, 12.7], "range_without_RPBE": [0.7, 1.3, 1.6]}}}, "in_rev-vdW-DF2": {"apart": {"cyclo[C(CH2CH3)CH2CH2CH2CH]*": "C to 1 Si (×2)", "cyclo[C(CH2CH3)CH2CH2CHCH]*": "C to 1 Co (×2); C to 1 Si", "H*": "H to 1 Co and 1 Si"}, "along_the_path": {"before": {"eV_against_the_top_on_the_structures_mesh": -0.14, "parting_C11–H13_Å": 1.19, "bonded": "C to 1 Si; C to 1 Co (×2); H to 1 Co"}, "top": {"eV_against_the_top_on_the_structures_mesh": 0.0, "parting_C11–H13_Å": 1.56, "bonded": "C to 1 Si; C to 1 Co (×2); H to 1 Co"}, "after": {"eV_against_the_top_on_the_structures_mesh": -0.15, "parting_C11–H13_Å": 2.19, "bonded": "C to 1 Si; C to 1 Co (×2); H to 1 Co and 1 Si"}}, "at_the_top": {"bonds_to_the_slab_Å": {"C8–Si(s)": [1.97], "C9–Co(s)": [2.09], "C11–Co(s)": [2.14], "H13–Co(s)": [1.55]}, "own_bonds_Å": {"C1–C5": 1.52, "C5–C8": 1.53, "C8–C9": 1.51, "C9–C11": 1.43, "C11–C14": 1.52, "C8–C17": 1.56, "C14–C17": 1.55}, "bader_charge_e": -0.73, "bader_charges_e": {"C1": 0.01, "C5": 0.05, "C8": -0.53, "C9": -0.16, "C11": -0.09, "C14": 0.04, "C17": 0.02}, "work_function_eV": {"clean": 5.09, "with_it": 4.27}, "d_band_centre_of_the_bonded_atoms_when_clean_eV": -1.17, "largest_move_of_a_slab_atom_Å": 0.31, "wavenumbers_cm-1": "759i 67 87 104 124 148 186 223 233 278 327 350 456 523 573 660 716 751 761 808 878 909 917 968 973 1010 1052 1069 1077 1115 1128 1160 1214 1225 1248 1261 1297 1301 1347 1363 1414 1424 1434 1437 1440 1782 2862 2889 2898 2925 2936 2960 2975 2988 3007 3022 3034", "structure_Å": "C1 0.00 0.00 3.00; H2 -0.86 -0.42 3.54; H3 0.06 -0.51 2.03; H4 0.91 -0.25 3.56; C5 -0.16 1.50 2.82; H6 -0.25 1.99 3.81; H7 -1.11 1.72 2.30; C8 1.00 2.19 2.08; C9 0.80 3.68 1.94; H10 -0.23 4.07 2.00; C11 1.92 4.42 2.42; H12 1.75 5.41 2.85; H13 2.78 5.10 1.31; C14 2.89 3.48 3.13; H15 2.88 3.71 4.20; H16 3.93 3.60 2.79; C17 2.34 2.05 2.86; H18 2.14 1.54 3.82; H19 3.08 1.43 2.33; Si(s) 1.29 1.97 0.14; Co(s) 1.86 4.39 0.28"}}, "notes": ["In RPBE the reactant lies above the free molecule at this structure, so that method's rates here mean little.", "No barrier was sought between the gas and its adsorbed state."], "run_times": ["a search for a fragment's poses with the learned potential PET-MAD (109 atoms): 776 s on 16 vCPUs (Intel Xeon).", "a search for a step's saddles with the learned potential PET-MAD (109 atoms): 1,568 s on 16 vCPUs (AMD EPYC).", "rev-vdW-DF2 search for a saddle and its ends in our DFT code, with the learned potential PET-MAD choosing the steps, 2 runs (109 atoms): 316 to 802 s each on 16 vCPUs (AMD EPYC).", "rev-vdW-DF2 relaxation of a slab in our DFT code (90 atoms): 25 s on 16 vCPUs (AMD EPYC).", "rev-vdW-DF2 single point on a slab in our DFT code, with a search for lower electronic states, 3 runs (90 to 109 atoms): 59 to 879 s each on 16 vCPUs (AMD EPYC, Intel Xeon).", "r²SCAN+rVV10 single point on a slab in our DFT code, with a search for lower electronic states, 2 runs (90 to 109 atoms): 132 to 204 s each on 16 vCPUs (AMD EPYC).", "optB88-vdW single point on a slab in our DFT code, with a search for lower electronic states, 2 runs (90 to 109 atoms): 80 to 154 s each on 16 vCPUs (AMD EPYC, Intel Xeon).", "RPBE single point on a slab in our DFT code, with a search for lower electronic states, 2 runs (90 to 109 atoms): 37 to 38 s each on 16 vCPUs (AMD EPYC).", "searches for saddles and their ends with a learned potential, and not DFT (109 atoms): 32 s on one shared H100.", "rev-vdW-DF2 force constants of an adsorbate by finite differences in our DFT code, 4 runs (109 atoms): 542 to 1,723 s each on 16 vCPUs (Intel Xeon)."]}